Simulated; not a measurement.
{"formula": "Y2IrSn4", "space_group": "Amm2", "property": "relaxed structure and formation energy", "method": {"name": "r²SCAN", "program": "dft", "known_error": "On alloys and other crystals with few anions or none in our tests, it missed measured formation enthalpies by 0.05 eV per atom and volumes by 1.5% on average. Its competing phases and elements may have used any of our builds. Put on one zero, their energies agreed within 0.13 meV per atom in nine of ten, but about one magnetic run in fifty ended in another state."}, "notes": ["The values with spin–orbit coupling rest on a further run, with no atom moved. All the others leave it out.", "The hull is built from a list of measured and predicted phases of these elements, in the same method. Most of those were relaxed by a learned potential and then loosely by DFT, which in a few left the potential's cell as it was.", "In our tests the cohesive energies of 22 transition metals missed by 0.4 eV per atom on average, and a compound carries its elements' errors in proportion.", "The states at the Fermi level are averaged over about 0.1 eV.", "A label such as Y1 counts that element's sites, in the structure's order.", "The formation energy is relative to hcp Y (ferromagnetic in r²SCAN, unlike the real metal; the moments lower that metal by about 40 meV per Y atom), fcc Ir and grey Sn.", "Our list of phases has no other structure of this formula, so none was compared.", "r²SCAN puts grey tin, the reference for Sn, about 0.1 eV per atom too far below white tin, the metal (against the real difference in Mehl et al., arXiv:2010.07168). So a metal's formation energy can be about 0.1 eV too high for each Sn atom, as our fit to measured intermetallics also finds, with a wide scatter. That changes its energy above the hull only where elemental Sn is a competing phase."], "structure": {"cell": {"a": 4.47, "b": 4.467, "c": 17.446}, "sites": [["Y", "2a", 0, 0, 0], ["Y", "2b", 0.5, 0, 0.2153], ["Ir", "2a", 0, 0, 0.7916], ["Sn", "2a", 0, 0, 0.3696], ["Sn", "2a", 0, 0, 0.6459], ["Sn", "2b", 0.5, 0, 0.5381], ["Sn", "2b", 0.5, 0, 0.869]], "relaxed_in": "r²SCAN", "before_relaxation": {"source": "a guess, made by putting other elements into a known structure and scaling its cell", "space_group": "Amm2", "cell": {"a": 4.54, "b": 4.577, "c": 16.615}, "sites": [["Y", "2a", 0, 0, 0], ["Y", "2b", 0.5, 0, 0.2051], ["Ir", "2a", 0, 0, 0.7942], ["Sn", "2a", 0, 0, 0.3645], ["Sn", "2a", 0, 0, 0.6429], ["Sn", "2b", 0.5, 0, 0.5294], ["Sn", "2b", 0.5, 0, 0.8663]]}}, "values": {"formation_energy_eV_per_atom": -0.584, "energy_above_hull_meV_per_atom": 103, "cohesive_energy_eV_per_atom": 4.64, "band_gap_eV": 0.0, "states_at_fermi_level_per_eV_per_atom": 0.45, "unenhanced_sommerfeld_coefficient_mJ_per_K2_per_mol_of_atoms": 1.07, "density_g_per_cm3": 8.06, "volume_Å3_per_atom": 24.88, "magnetic_order": "none", "formation_energy_with_spin_orbit_eV_per_atom": -0.58, "band_gap_with_spin_orbit_eV": 0.0, "states_at_fermi_level_with_spin_orbit_per_eV_per_atom": 0.45, "dimensions_of_bonding": 3, "is_polar": true, "nearest_neighbours_Å": {"Ir–Sn": 2.54, "Sn–Sn": 2.92, "Y–Sn": 3.19}, "neighbours": {"Y1": "10 Sn at 3.19 to 3.39 Å", "Y2": "10 Sn at 3.38 to 3.81 Å and 4 Ir at 3.43 Å", "Ir": "5 Sn (1 at 2.54, 2 at 2.61 and 2 at 2.62 Å) and 4 Y at 3.43 Å", "Sn1 and Sn4": "2 Ir at 2.61 to 2.62 Å (117 to 118° apart), 4 Sn at 3.16 Å and 4 Y at 3.19 to 3.50 Å", "Sn2": "1 Ir at 2.54 Å, 2 Sn at 2.92 Å and 6 Y (4 at 3.38 and 2 at 3.39 Å)", "Sn3": "2 Sn at 2.92 Å (100° apart) and 6 Y (4 at 3.23 and 2 at 3.81 Å) [4 more Sn at 3.69 to 3.70 Å]"}, "lowest_mixture_of_other_formulas": [{"formula": "YSn2", "space_group": "Cmcm", "share_of_atoms": 0.4, "formation_energy_eV_per_atom": -0.639, "structure_is_from": "the Materials Project"}, {"formula": "Y7Ir6Sn23", "space_group": "P-3m1", "share_of_atoms": 0.343, "formation_energy_eV_per_atom": -0.576, "structure_is_by_analogy": true}, {"formula": "YIrSn", "space_group": "P-62m", "share_of_atoms": 0.257, "formation_energy_eV_per_atom": -0.91, "structure_is_by_analogy": true}], "energy_above_that_mixture_meV_per_atom": 103}, "notes_on_the_results": {"notes": ["DFT reaches this structure both by itself and after a learned potential has taken the relaxation's first steps. No distortion of lower symmetry was looked for, except any that an order of spins or orbitals brings, so the crystal may be unstable against one.", "No lower state came from starting with parallel or opposed spins."]}, "run_times": {"relaxation_and_ground_state": ["The learned potential PET-MAD, first guess at the structure, which DFT may not use (7 atoms): 10 s on 4 vCPUs (AMD EPYC).", "r²SCAN single point, 9 runs (7 atoms): from 11 s (216 k-points, light settings) to 26 s (540 k-points) on 4 vCPUs (AMD EPYC), summing to 2.6 min.", "r²SCAN single point, 4 runs (14 atoms, spin-polarised, light settings): from 16 s (120 k-points) to 24 s (144 k-points) on 16 vCPUs (AMD EPYC), summing to 77 s.", "r²SCAN relaxation (7 atoms, 280 k-points, 6 steps): 12 s on 16 vCPUs (AMD EPYC).", "r²SCAN relaxation (7 atoms, 120 k-points, 5 steps): 19 s on 4 vCPUs (AMD EPYC).", "r²SCAN single point with band energies (7 atoms, 280 k-points, bands at 238 k-points): 10 s on 16 vCPUs (AMD EPYC).", "r²SCAN single point with density of states (7 atoms, 100 k-points, 800-point k-mesh for the density of states): 24 s on 4 vCPUs (AMD EPYC).", "r²SCAN+SOC single point with density of states (7 atoms, 100 k-points, 800-point k-mesh for the density of states): 23 s on 16 vCPUs (AMD EPYC).", "Together these used 46 vCPU-minutes."]}}